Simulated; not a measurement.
{"formula": "CaSn2Ge", "space_group": "P4/mmm", "property": "Bader charges", "method": {"name": "r²SCAN, with Bader's analysis of the density", "program": "our DFT code", "known_error": "In our tests on over 100 crystals, our DFT code's and VASP's mean charges of an element differed by 0.01 e in the median, and by about 0.3 e at most, in perchlorates, where our DFT code's match a calculation with all the electrons."}, "notes": ["A Bader charge is not an oxidation state: in a salt it's usually smaller, and in an alloy it also counts how the atoms share the space.", "Our own script averages the atoms' charges, and gives any maximum of the density on a bond between two like atoms of a non-metal or metalloid to those atoms.", "Electrons between the atoms, as in an electride, count as an atom's unless the density has a maximum there.", "The values leave out spin–orbit coupling.", "The remaining notes are on the crystal's structure and ground state.", "r²SCAN puts grey tin, the reference for Sn, about 0.1 eV per atom too far below white tin, the metal (against the real difference in Mehl et al., arXiv:2010.07168). So a metal's formation energy can be about 0.1 eV too high for each Sn atom, as our fit to measured intermetallics also finds, with a wide scatter. That changes its energy above the hull only where elemental Sn is a competing phase."], "structure": {"cell": {"a": 4.565, "c": 4.69}, "sites": [["Ca", "1a", 0, 0, 0], ["Sn", "2e", 0, 0.5, 0.5], ["Ge", "1c", 0.5, 0.5, 0]], "relaxed_in": "r²SCAN", "starting_structure": "a calculated one from the Alexandria database"}, "values": {"mean_charges_e": {"Ca": 1.32, "Sn": -0.35, "Ge": -0.62}, "mean_basin_volumes_Å3": {"Ca": 13.9, "Sn": 28.7, "Ge": 26.6}}, "ground_state": {"method": "r²SCAN", "program": "our DFT code", "energy_above_hull_meV_per_atom": 144, "magnetic_order": "none"}, "run_times": {"this_property": ["Our DFT code, r²SCAN single point with Bader charges (4 atoms, 2,178 k-points): 19 s on 4 vCPUs (AMD EPYC)."]}}